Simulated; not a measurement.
{"formula": "Ba5Zr2N6", "space_group": "P-1", "property": "relaxed structure and formation energy", "method": {"name": "r²SCAN", "program": "dft", "known_error": "On compounds other than oxides and halides in our tests, it missed measured formation enthalpies by 0.06 eV per atom and volumes by 1.6% on average. Its competing phases and elements may have used any of our builds. Put on one zero, their energies agreed within 0.13 meV per atom in nine of ten, but about one magnetic run in fifty ended in another state."}, "notes": ["A learned potential took the relaxation's first steps, and DFT finished it. No distortion of lower symmetry was looked for, except any that an order of spins or orbitals brings, so the crystal may be unstable against one.", "The hull is built from a list of measured and predicted phases of these elements, in the same method. Most of those were relaxed by a learned potential and then loosely by DFT, which in a few left the potential's cell as it was.", "In our tests the cohesive energies of 22 transition metals missed by 0.4 eV per atom on average, and a compound carries its elements' errors in proportion.", "A label such as Ba1 counts that element's sites, in the structure's order.", "The formation energy is relative to bcc Ba, ω-Zr (lower in r²SCAN than its usual form) and N₂ molecules.", "The gap in r²SCAN is typically 20 to 30% too narrow, by our tests."], "caution": "Some of these results are doubtful; see the notes after them.", "structure": {"cell": {"a": 6.677, "b": 9.926, "c": 9.94, "alpha": 105.79, "beta": 102.45, "gamma": 108.5}, "sites": [["Ba", "2i", 0.0261, 0.2087, 0.037], ["Ba", "2i", 0.1273, 0.3493, 0.44], ["Ba", "2i", 0.1795, 0.9319, 0.396], ["Ba", "2i", 0.189, 0.4921, 0.865], ["Ba", "2i", 0.4374, 0.0918, 0.8717], ["Zr", "2i", 0.4233, 0.6483, 0.3075], ["Zr", "2i", 0.4614, 0.7398, 0.7032], ["N", "2i", 0.2279, 0.6679, 0.1338], ["N", "2i", 0.2547, 0.0602, 0.1939], ["N", "2i", 0.2385, 0.758, 0.8128], ["N", "2i", 0.2625, 0.1837, 0.6458], ["N", "2i", 0.2736, 0.677, 0.477], ["N", "2i", 0.4464, 0.433, 0.2593]], "relaxed_in": "r²SCAN", "before_relaxation": {"source": "a guess, made by putting other elements into another crystal's structure, and relaxing or resizing it with learned potentials", "space_group": "P-1", "cell": {"a": 6.642, "b": 9.905, "c": 10, "alpha": 105.65, "beta": 102.3, "gamma": 108.98}, "sites": [["Ba", "2i", 0.0237, 0.2051, 0.0373], ["Ba", "2i", 0.1188, 0.3467, 0.4351], ["Ba", "2i", 0.1801, 0.9329, 0.3952], ["Ba", "2i", 0.1954, 0.4963, 0.872], ["Ba", "2i", 0.4268, 0.089, 0.8659], ["Zr", "2i", 0.4236, 0.6487, 0.3072], ["Zr", "2i", 0.4659, 0.739, 0.7051], ["N", "2i", 0.2283, 0.6731, 0.1378], ["N", "2i", 0.2407, 0.0647, 0.1979], ["N", "2i", 0.2441, 0.7644, 0.8127], ["N", "2i", 0.2641, 0.1786, 0.6467], ["N", "2i", 0.2757, 0.6718, 0.479], ["N", "2i", 0.4463, 0.4328, 0.2496]]}}, "values": {"formation_energy_eV_per_atom": -1.178, "energy_above_hull_meV_per_atom": 8, "cohesive_energy_eV_per_atom": 5.05, "band_gap_eV": 1.9, "gap_is_direct": false, "least_direct_gap_eV": 1.94, "density_g_per_cm3": 5.58, "volume_Å3_per_atom": 21.82, "magnetic_order": "none", "dimensions_of_bonding": 3, "is_polar": false, "nearest_neighbours_Å": {"Zr–N": 2.02, "Ba–N": 2.59}, "neighbours": {"Ba1": "5 N at 2.59 to 2.93 Å", "Ba2": "7 N (6 at 2.77 to 3.26 and 1 at 3.68 Å), 5 Zr at 3.46 to 3.74 Å and 1 Ba at 3.69 Å [1 more N at 4.01 Å]", "Ba3 and Ba5": "5 N at 2.69 to 3.31 Å [more N from 3.72 Å]", "Ba4": "6 N (4 at 2.67 to 2.94 and 2 at 3.49 to 3.60 Å) and 1 Zr at 3.54 Å [1 more N at 4.20 Å]", "Zr1 and Zr2": "4 N at 2.02 to 2.14 Å, 6 Ba at 3.46 to 3.81 Å and 1 Zr at 3.72 Å [ZrN₄ tetrahedron, angles 103 to 120°]", "N1 and N4": "1 Zr at 2.02 to 2.08 Å and 5 Ba (4 at 2.67 to 3.11 and 1 at 3.31 to 3.49 Å)", "N2": "1 Zr at 2.06 Å and 6 Ba (4 at 2.71 to 2.99 and 2 at 3.68 to 3.72 Å)", "N3": "1 Zr at 2.05 Å and 5 Ba at 2.59 to 3.04 Å", "N5": "2 Zr at 2.13 and 2.14 Å (121° apart) and 4 Ba (3 at 2.92 to 3.06 and 1 at 3.60 Å)", "N6": "2 Zr at 2.09 and 2.12 Å (158° apart) and 4 Ba at 2.90 to 3.26 Å"}, "shortest_distances_of_other_pairs_Å": {"Ba–Ba": 3.57}, "lowest_mixture_of_other_formulas": [{"formula": "BaZrN2", "space_group": "P4/nmm", "share_of_atoms": 0.615, "formation_energy_eV_per_atom": -1.534, "structure_is_from": "the Materials Project"}, {"formula": "Ba12N7", "space_group": "P2/m", "share_of_atoms": 0.344, "formation_energy_eV_per_atom": -0.624, "structure_is_from": "our own calculations"}, {"formula": "BaN2", "space_group": "C2/c", "share_of_atoms": 0.041, "formation_energy_eV_per_atom": -0.68, "structure_is_from": "the Materials Project"}], "energy_above_that_mixture_meV_per_atom": 8}, "notes_on_the_results": {"notes": ["Through its 5 to 7 N, each Ba shares faces with 1 to 2 Ba, edges with 3 to 5 Ba and 1 to 5 Zr, and corners with 6 to 11 Ba and 1 to 4 Zr. Through its 4 N, each Zr shares edges with 6 Ba, and corners with 6 Ba and 2 Zr (Zr–N–Zr 121 to 158°).", "Learned potentials relaxed some other structures of this formula and put them higher, and DFT didn't calculate them, so one may still be lower.", "No moments survive from a start with parallel spins.", "The band gap is indirect, from the zone-boundary point k = (0.5, 0, −0.5) to Γ. The least direct gap lies at Γ. Here k is in the reciprocal axes of the conventional cell."]}, "run_times": {"relaxation_and_ground_state": ["The learned potential PET-MAD, first guess at the structure, which DFT may not use (26 atoms): 14 s on 4 vCPUs (AMD EPYC).", "r²SCAN single point, 2 runs (26 atoms): 17 s (24 k-points, spin-polarised) and 20 s (80 k-points) on 16 vCPUs (AMD EPYC).", "r²SCAN relaxation (26 atoms, 24 k-points, 7 steps): 25 s on 16 vCPUs (AMD EPYC).", "r²SCAN single point with band energies, 2 runs (26 atoms, 24 k-points): 20 s (bands at 59 k-points) and 26 s (bands at 77 k-points) on 16 vCPUs (AMD EPYC).", "Together these used 30 vCPU-minutes."]}}